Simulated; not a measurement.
{"formula": "Li8TaO6", "space_group": "P-1", "property": "magnetic ground state among collinear orders", "method": {"name": "r²SCAN", "program": "dft", "known_error": "On insulators without a U in our tests, it told rightly whether a magnet has a net moment or is an antiferromagnet in 124 of 135, missed measured ordered moments by 0.4 μB on average, and gave an order to 9 of 22 that really have none. Its competing phases and elements may have used one too. Put on one zero, their energies agreed within 0.13 meV per atom in nine of ten, but about one magnetic run in fifty ended in another state."}, "notes": ["The moments are spins alone, and a site's is that within a sphere whose radius is about 0.4 of its atom's shortest bond. That holds only a third to three quarters of a 4d or 5d ion's spin.", "The values with spin–orbit coupling rest on a further run, with no atom moved and the spins started along c. All the others leave it out.", "The magnetic orders were compared without spin–orbit coupling, which is strong on Ta, and can change which is lowest."], "caution": "Some of these results are doubtful; see the notes after them.", "values": {"magnetic_order": "antiferromagnetic", "kind_of_order_is_decided_in_this_method": true, "net_moment_μB_per_formula_unit": 0.0, "site_moments_μB": {"Ta": [0.37, -0.37]}, "with_spin_orbit": {"sizes_of_spin_moments_μB": {"Ta": 0.37}}, "without_it_on_the_same_k_points": {"sizes_of_spin_moments_μB": {"Ta": 0.37}}, "list_of_orders_from_another_structure_or_filling": [{"order": "the ground state's order (spins opposed in 2/3 of the Ta–Ta pairs at 5.40 Å and 1/3 at 5.98 Å)", "energy_meV_per_magnetic_atom": -44}, {"order": "spins opposed in 2/3 of the Ta–Ta pairs at 5.40 Å and 2/3 at 5.98 Å", "energy_meV_per_magnetic_atom": -42}, {"order": "parallel spins", "energy_meV_per_magnetic_atom": 0}, {"order": "spins opposed in none of the Ta–Ta pairs at 5.40 Å and all at 5.98 Å", "energy_meV_per_magnetic_atom": 5.2}]}, "structure": {"cell": {"a": 5.33, "b": 5.446, "c": 5.932, "alpha": 91.01, "beta": 116.07, "gamma": 118.96}, "sites": [["Li", "2i", 0.1293, 0.2355, 0.636], ["Li", "2i", 0.2625, 0.4973, 0.3674], ["Li", "2i", 0.3009, 0.6301, 0.9745], ["Li", "2i", 0.4126, 0.8986, 0.6481], ["Ta", "1a", 0, 0, 0], ["O", "2i", 0.1291, 0.9052, 0.7542], ["O", "2i", 0.1541, 0.7629, 0.2442], ["O", "2i", 0.4783, 0.3917, 0.2388]], "relaxed_in": "r²SCAN", "starting_structure": "a calculated one from the Open Quantum Materials Database"}, "ground_state": {"method": "r²SCAN", "program": "dft", "energy_above_hull_meV_per_atom": 91}, "notes_on_the_results": {"notes": ["By their coarse meshes of k-points, the list's energies can be several meV off.", "The crystal's relaxation began in space group R-3 with 15 atoms in the primitive cell, and didn't keep that symmetry.", "Spins are parallel out to 5.33 Å, and opposed in all of the Ta–Ta pairs at 5.45 Å and in all at 5.47 Å. The spins form alternating (010) layers, 4.6 Å apart.", "This is the lowest state found from seven collinear starts. The list's distances and energies, per Ta, are from rougher runs with fewer k-points, on the structure to which parallel spins first relaxed. With the two compared states relaxed and with the full k-points, this state lies 7.8 meV per Ta below parallel spins. The list leaves out the state without moments, which lies at +194. In the list, the states at 0 and +5.2 are metals.", "Parallel spins gain 118 meV per Ta on leaving the crystal's symmetry, under which the electrons share a degenerate level's orbitals equally. That comes from filling some of those orbitals rather than others, together with the distortion, and mostly from the filling if the atoms hardly move. The comparison of the orders allows for it.", "The list is from before parallel spins gained 118 meV per Ta, so its differences hold much of that gain, and aren't couplings of the spins.", "Without a U, the gap in r²SCAN of a compound with moments on an open d shell can be several times too narrow."]}}